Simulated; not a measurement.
{"formula": "K3Pu2ZrS6", "space_group": "C2/m", "property": "magnetic ground state among collinear orders", "method": {"name": "r²SCAN+rVV10", "program": "dft", "known_error": "On compounds of Ce, Yb and the actinides in our tests, it told rightly whether a magnet has a net moment or is an antiferromagnet in 29 of 41, and gave moments to 30 of 43 that have no magnetic order."}, "notes": ["The moments are spins alone, and a site's is that within a sphere whose radius is about 0.4 of its atom's shortest bond.", "A label such as S1 counts that element's sites, in the structure's order.", "The values with spin–orbit coupling rest on a further run, with no atom moved and the spins started along c. All the others leave it out. A small change in an actinide's spin doesn't show that the coupling matters little.", "The polarisation is averaged over about 0.1 eV.", "A partly filled 5f shell has several states in r²SCAN, and a calculation can end in one that is up to 0.1 eV per atom above the lowest, with another gap and another ranking of the magnetic orders. In our tests, r²SCAN's volumes for metals with moments on plutonium ran from 6% too small to 10% too large.", "The moments on plutonium are the spins alone, without the orbital moment, which opposes the spin and is usually as large or larger. The real moments on plutonium, and their order, may be quite different, and in many such metals they vanish. With five 5f electrons plutonium's real moment is about 1 μB at most, and with six it is zero, so a larger spin here doesn't mean a larger real moment.", "r²SCAN+rVV10 can give a metal moments that are too large, or that the real one lacks, and can choose the wrong order."], "caution": "Some of these results are doubtful; see the notes after them.", "structure": {"cell": {"a": 6.916, "b": 12.13, "c": 7.621, "beta": 107.97}, "sites": [["K", "2a", 0, 0, 0], ["K", "4g", 0, 0.3297, 0], ["Pu", "4h", 0, 0.1659, 0.5], ["Zr", "2d", 0, 0.5, 0.5], ["S", "4i", 0.2529, 0, 0.7052], ["S", "8j", 0.2241, 0.3439, 0.7036]], "relaxed_in": "r²SCAN+rVV10", "starting_structure": "a calculated one from the Alexandria database"}, "values": {"magnetic_order": "ferromagnetic", "kind_of_order_is_decided_in_this_method": false, "net_moment_μB_per_formula_unit": 11.0, "magnetisation_T": 0.42, "site_moments_μB": {"Pu": 4.88, "Zr": 0.24, "S1": -0.04, "S2": -0.04}, "spin_polarisation_at_fermi_level_percent": 100, "whole_band_gap_of_the_insulating_spin_eV": 2.74, "with_spin_orbit": {"sizes_of_spin_moments_μB": {"Pu": 4.67, "Zr": 0.27}, "net_spin_moment_μB_per_formula_unit": 10.68}, "without_it_on_the_same_k_points": {"sizes_of_spin_moments_μB": {"Pu": 4.88, "Zr": 0.24}, "net_spin_moment_μB_per_formula_unit": 11.0}, "list_of_orders": [{"order": "parallel spins", "energy_meV_per_magnetic_atom": 0}, {"order": "spins opposed in none of the Pu–Pu pairs at 4.02 Å and all at 7.61 Å", "energy_meV_per_magnetic_atom": 0.4}, {"order": "spins opposed in 2/3 of the Pu–Pu pairs at 4.02 Å and half at 7.61 Å", "energy_meV_per_magnetic_atom": 24}, {"order": "spins opposed in 2/3 of the Pu–Pu pairs at 4.02 Å and all at 7.61 Å", "energy_meV_per_magnetic_atom": 28}, {"order": "spins opposed in all of the Pu–Pu pairs at 4.02 Å and all at 7.61 Å", "energy_meV_per_magnetic_atom": 59}]}, "ground_state": {"method": "r²SCAN+rVV10", "program": "dft", "energy_above_hull_meV_per_atom": 9}, "notes_on_the_results": {"notes": ["By their coarse meshes of k-points, the list's energies can be several meV off.", "The magnetic order is undecided, since the lowest states are too close to rank with confidence. One of them has opposed spins and no net moment, and the values are for another.", "This is the lowest state found from 11 collinear starts. The list's distances and energies, per Pu, are from rougher runs with fewer k-points, on the structure relaxed from parallel spins. With the full k-points, and relaxed only where that promised a gain, the best other state lies within 0.1 meV per Pu of it. The list leaves out further states, from +30 up.", "It is a half-metal, with its gap in the minority spin. DFT can miss strong correlation in the 5f bands of plutonium, so the real states at the Fermi level may be quite different."]}}